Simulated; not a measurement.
{"formula": "TmNiSi2", "space_group": "Cmcm", "property": "plasma frequency and Fermi velocity", "method": {"name": "r²SCAN", "program": "Our DFT code and BoltzTraP2 26.3.1", "known_error": "In our tests on 28 metals, its plasma frequencies missed the measured ones by 13% in the median and were mostly too high, most of all in the magnets Fe and FeSn, at 1.7 and 2.6 times the measured."}, "notes": ["BoltzTraP2 interpolated the bands from 292 irreducible k-points. The sums over the Fermi surface are at 300 K, without spin–orbit coupling. The plasma frequency is Drude's, unscreened. All electrons are taken to have one mean free path λ, which isn't calculated. Correlations that make electrons heavier are left out.", "The remaining notes are on the crystal's structure and ground state.", "Tm is calculated as trivalent, with its 4f electrons held in the core, so their moment and levels are left out. Its PAW file is pslibrary's, regenerated with an added f projector that was set by agreement with VASP."], "values": {"plasma_frequency_eV": 4.76, "rms_fermi_velocity_1e5_m_per_s": 6.53, "resistivity_times_mean_free_path_1e-16_ohm_m2": 15.1, "lowest_plasma_frequency_eV": 3.87, "highest_plasma_frequency_eV": 5.17, "resistivity_times_mean_free_path_along_best_axis_1e-16_ohm_m2": 13.1, "resistivity_times_mean_free_path_along_worst_axis_1e-16_ohm_m2": 21.1}, "structure": {"cell": {"a": 3.899, "b": 16.42, "c": 3.907}, "sites": [["Tm", "4c", 0, 0.1059, 0.25], ["Ni", "4c", 0, 0.3242, 0.25], ["Si", "4c", 0, 0.4601, 0.25], ["Si", "4c", 0, 0.7495, 0.25]], "relaxed_in": "r²SCAN", "starting_structure": "a calculated one from the Materials Project"}, "ground_state": {"method": "r²SCAN", "program": "our DFT code", "energy_above_hull_meV_per_atom": 0, "magnetic_order_without_4f_moments": "none"}, "notes_on_the_results": {"notes": ["The plasma frequency is 5.17 eV along c, 5.12 along a and 3.87 along b, with a root mean square of 4.76. On their own k-mesh, these sums have 0.32 states per eV and atom at the Fermi level.", "The resistivity times λ is 13.1 × 10⁻¹⁶ Ω m² along c, 13.4 along a and 21.1 along b, with a harmonic mean of 15.1."]}, "run_times": {"this_property": ["Our DFT code, r²SCAN single point with band energies (8 atoms, 360 k-points, bands at 116 k-points): 12 s on 4 vCPUs (AMD EPYC).", "Our DFT code, r²SCAN single point with band energies, 2 runs (8 atoms, 360 k-points): 8 s (bands at 292 k-points) and 9 s (bands at 320 k-points) on 16 vCPUs (AMD EPYC).", "BoltzTraP2, band interpolation and Boltzmann transport, 2 runs (8 atoms, 5 bands): 7 s (116 irreducible k-points) and 7 s (292 irreducible k-points) on 4 vCPUs (Intel Xeon).", "Together these used 6.3 vCPU-minutes."]}}